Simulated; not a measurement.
{"capacitor": "A film of wurtzite Zn₀.₆₇Mg₀.₃₃O (0001), 8 cation planes thick, at the polar bulk's lattice, between Al(111) electrodes", "model": "It's a periodic stack at 0 K, which starts as one domain with abrupt, coherent interfaces, though the search may move their outermost anions. One slab of the electrode joins the film's top to the next image's bottom, which shorts the capacitor. The cell's area is 27.2 Å², each plane has 3 of the film's cations, and the electrodes are strained onto it. The alloy is one ordered arrangement, with the same composition in every layer, and its rarer cations in zigzag chains of neighbours across the film, so its gap can differ from a random alloy's. Unless a change is named, the film starts stoichiometric, in whole bilayers. Polarisation is counted from the flat, layered form's, so it points to the metal-polar face.", "method": "Plane-wave PAW DFT in VASP 6.6.1 at 520 eV, with 6 irreducible k-points, Gaussian smearing of 0.15 eV and no spin. For each face the learned potential PET-MAD proposed structures, from a basin-hopping search of the registry and the outermost atoms' places, at one orientation of the electrode. Where it found several low ones, they were ranked by three DFT steps each, in a film of 6 cation planes whose middle was held as in the bulk. The whole stack's atoms and its third cell vector were then relaxed in r²SCAN+rVV10, with PET-MAD proposing the steps. Every other method is a single point on that structure. A barrier is the distance from the Fermi level to the film's band edge, extrapolated to its outermost cations along the straight line of the electrostatic potential at its middle's atoms, whose slope is the field. In a polar (001) fluorite that line is fitted with a tail from each face, which falls to 31% a plane, so its field is the one that the middle would have without the faces' distortions. r²SCAN+rVV10's edges are those of a crystal that repeats the film's middle, on a Γ-centred mesh and without spin–orbit coupling. Each other method's edges are those, moved by its difference from r²SCAN+rVV10 in the bulk. r²SCAN+rVV10, PBEsol, LDA and RPBE, whose gaps are too small, are each self-consistent in the whole stack. The values with HSE06's edges keep r²SCAN+rVV10's potential and Fermi level in the stack. The polarisation is the Berry phase of the crystal that repeats the middle, and the displacement field adds the electrons' response to the film's field, by PBEsol's optical permittivity. A layer's offset is null where it lacks a fifth or more of the bulk's anions. A contact is a pair within 1.2 times the sum of its covalent radii, and isn't a bond where anions lie between two metals.", "known_errors": "These ideal interfaces miss our marks against measured ones, which are rough, oxidised and full of defects. Our 52 barriers with HSE06's edges are a mean of 0.6 eV (28%) off, counting three that we couldn't calculate as wholly wrong, and their changes between electrodes 0.47 eV (94%), with 71% of signs right. In GaN the Fermi level always came out too near the valence band, by up to 1.2 eV. In our own tests, HSE06 in the whole stack differed from its edges alone by a mean of 0.15 eV, and by up to 0.7 (25%). An electrode twice as thick moved two stacks' barriers by up to 0.07 eV (3%), and Quantum ESPRESSO matched VASP's PBEsol barriers to a mean of 0.01 eV (under 1%). The barriers' changes on switching also miss our mark. Eight are a mean of 0.7 eV (130%) from measured ones, which is worse than guessing no change. SrRuO₃'s screening length on BaTiO₃ is 2.1 and 3.4 times two measured ones. An electrode twice as thick moved two stacks' changes by 0.05 eV (14 and 10%). Faces of nearly the same energy can have very different barriers, and the search can miss a lower one. Between HfO₂, Hf₀.₅Zr₀.₅O₂ and ZrO₂ on one electrode, beyond the usual shift between those films, 30% of the barriers differed by over 0.25 eV (14% of their mean), and the worst by 2.5 eV, which can reverse the change on switching. So such a difference may come from the face that was found, and not from the film or electrode.", "numerical_checks": "The relaxation took 17 DFT points, and left a largest force of 0.019 eV/Å. A single point with spin ended with no moment over 0.05 µB. A finer k-mesh moves PBEsol's barriers by up to 0.078 eV (4.8% of its gap), and the voltage across the film from -0.051 to -0.008 V (by 85%).", "doubts": ["Some of these results are doubtful; see the notes after them."], "the_film's_bulk": {"lattice": "stress-free", "atoms_in_its_cell": 12, "that_cell's_r²SCAN+rVV10_edges_A": [5.607, 5.609, 5.167], "angles_deg": [90.0, 90.0, 120.0], "gaps_eV": {"r²SCAN+rVV10": 2.15, "PBEsol": 1.62, "LDA": 1.66, "RPBE": 1.83, "HSE06": 3.45}, "the_polar_phase's_r²SCAN+rVV10_polarisation_across_the_film_uC_per_cm2": 82.8, "its_PBEsol_optical_permittivity": 4.1}, "the_electrodes": {"crystal": "fcc Al", "face": "Al(111)", "r²SCAN+rVV10_bulk_a_b_c_A": [3.984, 3.984, 3.984], "principal_strains_to_fit_the_film_percent": [-0.4, -0.5], "atomic_planes": 5, "atoms_in_its_first_plane": {"Al": 4}}, "on_switching": {"about": "The downward state is the upward one inverted. Each polarity has its own lowest interfaces, so these include any change in their bonding or registry, which a real electrode may not follow. The effective screening length is ε₀ times the barrier's change over the displacement field's, and is negative where that bonding outweighs the imperfect screening.", "either_electrode": {"electron_barrier_with_the_polarisation_pointing_away_less_towards_it_eV": {"r²SCAN+rVV10": 0.01, "PBEsol": 0.05, "LDA": 0.03, "RPBE": 0.05, "the_methods_agree_in_sign": "too close to tell", "PBEsol_on_a_finer_k-mesh": 0.01}, "r²SCAN+rVV10_effective_screening_length_A": 0.001}}, "polarised_upwards": {"outcome": "It stays polar, with 100% of the bulk's polarisation across its middle.", "between_the_outermost_cation_planes_A": 17.78, "barriers_at_the_bottom_and_top_eV": {"HSE06's edges on r²SCAN+rVV10's line-up": {"for_electrons": [0.09, 0.08], "for_holes": [3.35, 3.36]}, "r²SCAN+rVV10": {"for_electrons": [-0.3, -0.31], "for_holes": [2.44, 2.45]}, "PBEsol": {"for_electrons": [-0.46, -0.51], "for_holes": [2.08, 2.13]}, "LDA": {"for_electrons": [-0.47, -0.5], "for_holes": [2.12, 2.15]}, "RPBE": {"for_electrons": [-0.35, -0.39], "for_holes": [2.17, 2.22]}, "PBEsol_on_a_finer_k-mesh": {"for_electrons": [-0.43, -0.44], "for_holes": [2.04, 2.05]}}, "upward_field_in_the_film_MV_per_cm": {"r²SCAN+rVV10": -0.1, "PBEsol": -0.3, "LDA": -0.2, "RPBE": -0.3}, "r²SCAN+rVV10_in_the_middle": {"upward_polarisation_of_its_structure_at_no_field_uC_per_cm2": 82.9, "upward_displacement_field_uC_per_cm2": 82.8, "strain_across_the_film_percent": 0.1}, "r²SCAN+rVV10_cation_planes_from_the_bottom": {"height_A": [0.0, 2.58, 5.16, 7.75, 10.33, 12.92, 15.55, 17.78], "cations'_offset_above_their_layer's_anions_A": [2.65, 0.6, 0.61, 0.61, 0.61, 0.6, 0.66, -1.15], "that_offset_in_the_bulk_A": [0.61, 0.61, 0.61, 0.61, 0.61, 0.61, 0.61, 0.61], "states_at_the_Fermi_level_per_eV_and_cation": [0.17, 0.0085, 0.0016, 0.00096, 0.0012, 0.0044, 0.036, 0.066], "cations'_mean_Bader_charge_e": [0.27, 1.4, 1.41, 1.41, 1.41, 1.4, 1.05, 0.63]}, "r²SCAN+rVV10_interfaces": {"bottom": {"outermost_cations_to_the_electrode's_first_plane_A": 2.73, "that_plane's_buckling_A": 1.62, "outermost_non-metals'_heights_beyond_those_cations_A": {"O": [2.31, 2.75, 2.87]}, "contacts_from_the_film_to_the_electrode": [{"pair": "O–Al", "per_nm2": 33.0, "shortest_and_mean_A": [1.8, 1.83]}, {"pair": "Zn–Al", "per_nm2": 14.7, "shortest_and_mean_A": [2.56, 2.68]}, {"pair": "Mg–Al", "per_nm2": 7.3, "shortest_and_mean_A": [3.1, 3.11]}], "this_face_has_reacted": "The electrode took 3 of the film's O in each cell, against 3 of its cations in a plane.", "Bader_charge_of_the_electrode's_nearer_half_e_per_nm2": 20.45, "outermost_non-metals'_mean_Bader_charges_e": {"O": -1.77}, "search": "PET-MAD relaxed 192 structures, and DFT tried 4. In J/m² over the chosen one they had 0.00, 0.16, 0.21, 0.15 in r²SCAN+rVV10, roughly, and 0.00, 0.19, 0.21, 0.21 on PET-MAD."}, "top": {"outermost_cations_to_the_electrode's_first_plane_A": 2.79, "that_plane's_buckling_A": 0.56, "outermost_non-metals'_heights_beyond_those_cations_A": {"O": [-0.5, 1.94, 2.02]}, "contacts_from_the_film_to_the_electrode": [{"pair": "O–Al", "per_nm2": 22.0, "shortest_and_mean_A": [1.82, 1.86]}, {"pair": "Zn–Al", "per_nm2": 7.3, "shortest_and_mean_A": [2.73, 2.8]}], "this_face_has_reacted": "The electrode took 2 of the film's O in each cell, against 3 of its cations in a plane.", "Bader_charge_of_the_electrode's_nearer_half_e_per_nm2": 11.81, "outermost_non-metals'_mean_Bader_charges_e": {"O": -1.68}, "search": "PET-MAD relaxed 192 structures, and DFT tried 4. In J/m² over the chosen one they had 0.03, 0.00, 0.18, 0.01 in r²SCAN+rVV10, roughly, and -0.05, 0.00, 0.05, 0.05 on PET-MAD."}}, "r²SCAN+rVV10_structure": {"formula": "O24Mg8Zn16Al20", "cell_A": [[5.607, 0.0, 0.0], [-2.804, 4.858, 0.0], [0.043, 0.751, 33.566]], "atoms_x_y_z_A": "Al 2.83 2.71 -5.98; Al 1.42 0.28 -5.90; Al 0.04 2.71 -5.89; Al 4.24 0.30 -5.83; Al 2.67 4.52 -3.53; Al 0.00 4.48 -3.52; O -1.49 3.65 -2.87; O 2.70 1.28 -2.75; O -0.10 1.07 -2.31; Al 1.33 2.21 -1.98; Al 4.07 2.13 -1.91; Mg -0.01 0.11 -0.12; Zn -0.07 3.52 -0.01; Zn 2.69 1.45 0.13; O 5.57 0.05 1.86; O -0.05 3.31 1.98; O 2.75 1.67 2.07; Zn -0.96 1.67 2.56; Zn 1.82 3.33 2.57; Mg 1.80 0.04 2.60; O 4.62 1.67 4.54; O 1.81 3.32 4.55; O 1.78 0.06 4.56; Zn 2.74 1.69 5.14; Zn -0.06 3.30 5.16; Mg 5.53 0.07 5.19; O 2.74 1.67 7.13; O 5.55 0.06 7.14; O -0.06 3.30 7.14; Mg 1.81 0.06 7.74; Zn 1.81 3.29 7.75; Zn 4.61 1.67 7.76; O 1.78 0.05 9.70; O 4.62 1.65 9.74; O 1.81 3.30 9.74; Zn -0.07 3.30 10.31; Zn 2.73 1.66 10.31; Mg 5.55 0.05 10.37; O -0.08 3.31 12.28; O 2.73 1.64 12.29; O 5.58 0.05 12.37; Zn 4.60 1.70 12.88; Zn 1.79 3.25 12.88; Mg 1.85 0.05 12.99; O 1.73 3.25 14.85; O 4.53 1.71 14.86; O 1.80 0.05 14.98; Mg 5.45 0.05 15.33; Zn -0.10 3.23 15.66; Zn 2.72 1.71 15.66; O 5.42 0.00 17.29; Zn 1.76 3.08 17.62; Mg -1.10 4.85 17.76; Zn -0.64 1.83 17.97; O -1.27 4.34 19.72; O 1.50 4.19 19.80; Al 0.07 3.14 20.25; Al 2.94 3.34 20.58; Al 4.29 0.99 20.63; Al 1.54 0.99 20.81; Al -1.25 2.68 22.89; Al 0.11 0.21 22.95; Al 2.94 0.22 22.97; Al 1.50 2.68 23.01; Al 2.89 1.83 25.29; Al -1.33 4.27 25.32; Al 0.05 1.83 25.33; Al 1.46 4.29 25.35"}}, "notes_on_the_results": {"doubts": ["In this stack, the bottom electrode's plane 1, counted from the film, rearranged, with atoms 0.8 Å (rms) from its crystal's sites.", "In this stack, the bottom face reacted in the search and isn't abrupt, as the electrode took 3 of the film's O in each cell, against 3 of its cations in a plane.", "In this stack, the top face reacted in the search and isn't abrupt, as the electrode took 2 of the film's O in each cell, against 3 of its cations in a plane.", "In this stack, in r²SCAN+rVV10 a band edge at a face is within 0.3 eV of the Fermi level or past it, so carriers may spill into the film and screen it more than they would with the true gap."]}, "run_times": ["r²SCAN+rVV10 relaxation of the film's bulk crystal in VASP (12 atoms): 1,563 s on 32 vCPUs (AMD EPYC).", "r²SCAN+rVV10, PBEsol, LDA, RPBE, TASK band edges of the film's bulk crystal in VASP (12 atoms): 233 s on 32 vCPUs (AMD EPYC).", "HSE06 band edges of the film's bulk crystal in VASP (12 atoms): 1,247 s on 32 vCPUs (AMD EPYC).", "r²SCAN+rVV10 Berry phases and PBEsol optical permittivity of the film's bulk crystal in VASP (12 atoms): 594 s on 32 vCPUs (AMD EPYC).", "r²SCAN+rVV10 relaxation of an electrode's bulk crystal in VASP (4 atoms): 194 s on 16 vCPUs (AMD EPYC).", "search for an interface's structure with the learned potential PET-MAD, 2 runs (44 atoms): 181 to 219 s each on 32 vCPUs (AMD EPYC, Intel Xeon).", "first relaxation of a capacitor with the learned potential PET-MAD, 8 runs (56 to 68 atoms): 10 to 14 s each on 8 vCPUs (AMD EPYC, Intel Xeon).", "r²SCAN+rVV10 relaxation of a capacitor in VASP, with steps from PET-MAD, 9 runs (56 to 68 atoms): 869 to 3,347 s each on 32 vCPUs (AMD EPYC).", "r²SCAN+rVV10 single point of a capacitor in VASP, with Bader charges by critic2 (68 atoms): 560 s on 32 vCPUs (Intel Xeon).", "PBEsol, LDA, RPBE single points of a capacitor in VASP (68 atoms): 589 s on 32 vCPUs (Intel Xeon).", "PBEsol single point of a capacitor in VASP (68 atoms): 291 s on 32 vCPUs (AMD EPYC).", "r²SCAN+rVV10 single point of a capacitor with spin in VASP (68 atoms): 1,153 s on 32 vCPUs (AMD EPYC).", "r²SCAN+rVV10 band edges and Berry phase of a crystal that repeats the film's middle in VASP (12 atoms): 77 s on 32 vCPUs (Intel Xeon)."]}